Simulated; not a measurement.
{"formula": "YZr2Co3", "space_group": "P4/mmm", "property": "magnetocrystalline anisotropy and orbital moments", "method": {"name": "r²SCAN with spin–orbit coupling, in the projected form, by second variation, summed by tetrahedra", "program": "dft", "known_error": "On 20 ferromagnetic metals in our tests, given their measured structures and orders, it had the measured easy direction for 16 and the anisotropy constant within a factor of two for 10, but another order can reverse its sign. r²SCAN has no unique form for spins that can tilt. On 60 random magnets with small cells, in the DFT code but with smearing, older PAW data and coarser k-meshes, the spin–orbit part in its multicollinear form, which we trust less, differed from the projected form's by a median of 21%, and had the other sign for 6. In the projected form, second variation came within 10% of self-consistent runs for 56 of the 58 of those that had both."}, "notes": ["The anisotropy is for 0 K, and includes the dipolar energy. We haven't tested the orbital moments against measurements.", "An element's sites are numbered as they come in the structure.", "The remaining notes are on the crystal's structure and ground state.", "r²SCAN can give a metal moments that are too large, or that the real one lacks, and can choose the wrong order."], "values": {"anisotropy_constant_MJ_per_m3": -0.083, "anisotropy_energy_meV_per_magnetic_atom": -0.018, "easy_plane_at_right_angles_to": "c", "direction_is_clear_of_the_k_point_error": true, "field_that_turns_it_out_of_the_plane_T": 0.78, "spin_magnetisation_T": 0.27, "orbital_moments_μB": {"spins along c": {"Y": -0.009, "Zr": -0.013, "Co1": 0.051, "Co2": 0.05}, "spins along a": {"Y": -0.008, "Zr": -0.014, "Co1": 0.051, "Co2": 0.053}}}, "structure": {"cell": {"a": 3.254, "c": 9.873}, "sites": [["Y", "1a", 0, 0, 0], ["Zr", "2g", 0, 0, 0.3372], ["Co", "1d", 0.5, 0.5, 0.5], ["Co", "2h", 0.5, 0.5, 0.192]], "relaxed_in": "r²SCAN", "starting_structure": "a calculated one from the Alexandria database"}, "ground_state": {"method": "r²SCAN", "program": "dft", "energy_above_hull_meV_per_atom": 0, "magnetic_order": "ferromagnetic"}, "notes_on_the_results": {"notes": ["Spin–orbit coupling is added to the collinear state by second variation. In r²SCAN the spin moments within atomic spheres are Y −0.20, Zr −0.29, Co1 1.44, Co2 1.42 μB.", "The spins lie in the plane at right angles to c. Along c they cost 0.0180 meV per magnetic atom more, so K = −0.083 MJ/m³, to within about 0.036 from the k-points and how they are summed.", "In meV per magnetic atom, the energy along a less that along c is made of −0.0195 from spin–orbit coupling in second variation with smearing, +0.0008 from removing the smearing and +0.0007 from the dipolar fields between the atoms (without a sample's shape). Half the change in each element's spin–orbit energy is Y −0.0044, Zr +0.0092, Co −0.0238. That splits what two elements cause together equally between them, and would add up to the first part if second order were exact.", "Orbital moments are means over a site's atoms, projected on orthogonalised (Löwdin) atomic orbitals, in second variation, and positive where parallel to the atom's spin.", "As a magnet it has no easy axis, and so no magnetic hardness.", "The dipolar part is summed over the spin density of the run without spin–orbit coupling. It leaves out each atom's field on itself, taking an atom to be all the points that lie nearest to it. With touching spheres as the atoms, it would be +0.0011 meV per magnetic atom, in place of +0.0007.", "In its projected form, r²SCAN sees the spin density only along the direction that is being tested, so a tilt of the spins away from that direction has no exchange field.", "The finest k-mesh has 3,456 points. The directions' energies are summed on it by tetrahedra, which have no smearing but converge more slowly with the k-mesh. The density, the spin and orbital moments and the elements' shares have a Gaussian smearing of 0.1 eV. The PAW data and the cutoff, of 561 eV, are the defaults of the DFT code."]}, "run_times": {"this_property": ["r²SCAN single point (6 atoms, 432 k-points, spin-polarised): 25 s on 4 vCPUs (Intel Xeon).", "NumPy and SciPy, dipolar sum over the spin density: 4 s on 4 vCPUs (Intel Xeon).", "r²SCAN single point with force-theorem magnetic anisotropy, continued from the converged state (6 atoms, 432 k-points, 3,456-point k-mesh for the non-self-consistent bands, spin-polarised): 3.7 min on 4 vCPUs (Intel Xeon).", "Together these used 17 vCPU-minutes."]}}